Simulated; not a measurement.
{"formula": "Ba2YCu3O7", "space_group": "Pmmm", "property": "the elastic constants, and the bulk, shear and Young's moduli", "method": {"name": "small strains, starting from the crystal as relaxed in PBEsol", "program": "our DFT code", "run_in": "PBEsol", "as_run": ["Our DFT code strained the relaxed crystal, in PBEsol."], "by_quantity": ["bulk modulus: PBEsol, Hill's mean"], "in_general": "The cell is strained slightly along each independent direction, its atoms are relaxed, and the elastic constants are read from the stresses, in the ground state's own method and magnetic order. The moduli are Hill's means for a dense polycrystal at 0 K. They say how a perfect crystal gives at first, and nothing of when it yields or breaks. Our DFT code, VASP or ABINIT gives the forces and stresses, and our own scripts fit the constants to them. Outside our DFT code they also relax the atoms, and they correct VASP's stress for its cutoff."}, "notes": ["Our DFT code strained the relaxed crystal, in PBEsol."], "values": {"bulk_modulus_in_GPa": 132, "shear_modulus_in_GPa": 63, "Young's_modulus_in_GPa": 162}, "structure": {"cell": {"a": 3.786, "b": 3.859, "c": 11.5}, "sites": [["Ba", "2q", 0, 0, 0.319], ["Y", "1a", 0, 0, 0], ["Cu", "1h", 0.5, 0.5, 0.5], ["Cu", "2t", 0.5, 0.5, 0.1489], ["O", "1d", 0.5, 0, 0.5], ["O", "2r", 0, 0.5, 0.1222], ["O", "2s", 0.5, 0, 0.1232], ["O", "2t", 0.5, 0.5, 0.3385]], "relaxed_in": "PBEsol", "starting_structure": "a measured one from the Crystallography Open Database"}, "notes_on_the_results": {"notes": ["Elastic constants in GPa (atoms relaxed under strains of about 2%, x along a and y in the plane of a and b): C₁₁ = 235, C₁₂ = 132, C₁₃ = 75.5, C₂₂ = 260, C₂₃ = 71.9, C₃₃ = 174, C₄₄ = 55.5, C₅₅ = 46.9, C₆₆ = 90.4.", "A polycrystal, by Hill's mean: bulk modulus 132 GPa, shear modulus 62.6 GPa, Young's modulus 162 GPa, Poisson's ratio 0.30."]}, "run_times": {"this_calculation": ["Our DFT code, PBEsol relaxation in a fixed cell for the elastic constants, 6 runs (13 atoms, 1,944 k-points): from 1.8 min (5 steps) to 3.5 min (6 steps) on 16 vCPUs (AMD EPYC), summing to 15 min."]}}